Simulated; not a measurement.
{"formula": "MgBeSi2As4", "space_group": "I-4", "property": "piezoelectric response", "method": {"name": "r²SCAN, from the Berry phases and stresses of strained cells, the Born charges and the vibrations at Γ, at 0 K", "program": "dft", "known_error": "In our tests of r²SCAN on three crystals like wurtzite, d₃₃ was 2 to 20% from the measured one, and a soft crystal's coefficients, or those whose electrons' and atoms' parts largely cancel, can be much further off."}, "notes": ["The coefficients are the independent ones of one domain, in Voigt's notation, with x along a and y in the plane of a and b. e is for a held strain, and d for a free crystal.", "The remaining notes are on the crystal's structure and ground state.", "The gap in r²SCAN is typically 20 to 30% too narrow, by our tests."], "caution": "Some of these results are doubtful; see the notes after them.", "values": {"largest_longitudinal_e_C_per_m2": 0.05, "largest_longitudinal_d_pC_per_N": 0.4, "largest_shear_d_pC_per_N": 0.9, "size_of_hydrostatic_d_pC_per_N": 0.0, "largest_longitudinal_g_mV_m_per_N": 4.4, "largest_thickness_coupling_k2_percent": 0.0, "largest_shear_thickness_coupling_k2_percent": 0.0, "largest_clamped_film_e31f_C_per_m2": 0.06, "largest_harvesting_figure_GPa": 0.0, "e_C_per_m2": {"e14": 0.02, "e15": 0.05, "e31": 0.0, "e36": 0.05}, "d_pC_per_N": {"d14": 0.3, "d15": 0.8, "d31": 0.0, "d36": 0.9}, "elastic_constants_GPa": {"C11": 114, "C12": 50.1, "C13": 54.6, "C33": 115, "C44": 56.4, "C66": 52.4, "C16": 0.0}}, "structure": {"cell": {"a": 5.576, "c": 10.884}, "sites": [["Mg", "2a", 0, 0, 0], ["Be", "2c", 0, 0.5, 0.25], ["Si", "2b", 0, 0, 0.5], ["Si", "2d", 0, 0.5, 0.75], ["As", "8g", 0.2299, 0.2408, 0.3665]], "relaxed_in": "r²SCAN", "starting_structure": "a calculated one from the Open Quantum Materials Database"}, "ground_state": {"method": "r²SCAN", "program": "dft", "energy_above_hull_meV_per_atom": 47, "magnetic_order": "none"}, "notes_on_the_results": {"notes": ["The longitudinal e is largest in size along (x, y, z) = (−0.30, 0.76, 0.58), at −0.05 C/m². Of that, −0.41 comes from the electrons with the atoms held, and +0.36 from the atoms' shifts.", "A plate's most nearly longitudinal thickness vibration has a coupling k² of under 0.1%, however the plate is cut. A shear thickness vibration's k² is under 0.1% in any cut.", "In a film that its substrate holds in the plane, the transverse coefficient e₃₁,f, which is the charge on its faces for a stretch in the plane, is up to 0.06 C/m² in size, with the film's normal along (x, y, z) = (0.73, 0.41, 0.55). With that normal, e₃₁,f is −0.06 C/m² for a stretch along (x, y, z) = (0.68, −0.45, −0.57), against −0.01 for one across that. Of the −0.06, −0.30 comes from the electrons with the atoms held, and +0.24 from the atoms' shifts. The harvesting figure e₃₁,f²/ε is under 0.1 GPa.", "In size, the largest longitudinal d is 0.4 pC/N, along (x, y, z) = (−0.31, 0.76, 0.58). The largest voltage coefficient g of a plate with electrodes on its faces, which is d over the free crystal's permittivity, both along its normal, is 4.4 mV m/N, along (x, y, z) = (−0.31, 0.76, 0.57). The largest shear coefficient of any cut is 0.9 pC/N in size, with the field along c, and the shear in the plane normal to the field. The crystal isn't polar, so an equal pressure on all sides gives no polarisation.", "No total e here reaches 0.1 C/m², and two programs' values can differ by 0.02 C/m², so e and the figures that follow from it are rough."]}, "run_times": {"this_property": ["r²SCAN DFPT Γ-point phonons, permittivity and Born charges with their ground state (8 atoms, 128 k-points, further k-points of its own for the field's response): 50 s on 16 vCPUs (AMD EPYC).", "r²SCAN single point with Berry-phase polarisation, 5 runs (8 atoms, 6×6×6 k-mesh): 23 to 79 s each on 4 vCPUs (AMD EPYC), summing to 3.8 min.", "Together these used 28 vCPU-minutes."]}}